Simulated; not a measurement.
{"series": "Ions by the loss of OH from IrOₙ(OH)2, in the gas", "what_changes": "the number of O ligands, n", "about": "These values are gathered from the members' own records, and the series may have further members that aren't given here. A pair of members is compared in the methods that have both. The methods disagree on it if two put it in opposite orders, each by more than any stated margin, and it's otherwise too close to tell if one is within that margin. Signs are counted likewise. A percentage is null where the mean size is within the margin. Agreement between methods doesn't show that they're right.", "quantities": [{"quantity": "the threshold at 0 K of dissociative attachment, with the electron on what is lost, in eV", "methods_and_checks": ["A threshold is the least energy that an electron has to bring for the parts at rest, with no barrier or resonance calculated, and a negative one means that the step gives out energy. Single points in PySCF, in a triple-zeta basis with diffuse functions (quadruple zeta for CCSD(T)), on ωB97X-D3(BJ) structures, with a shared spin–orbit shift and, unless the value is vertical, zero-point energy. A member may never have been made. Each ion has the lowest form that any start reached. Other isomers weren't searched for, and may lie lower. Thresholds of attachment aren't checked against measurements."], "members": [{"member": "e⁻ + Ir(OH)2 → Ir(OH) + OH⁻", "note": "The quartet of Ir(OH)2 lies too close to its doublet to be sure of its spin. In ωB97M-V, Ir(OH)2 is a mixture of spins (⟨S²⟩ is 0.94, against 0.75 for a pure doublet), and no energy is corrected for that.", "ωB97M-V": 2.21, "PBE0-D3(BJ)": 2.36, "r²SCAN-D4": 2.51, "B2GP-PLYP-D3(BJ)": 2.17, "CCSD(T)": 2.23}, {"member": "e⁻ + IrO(OH)2 → IrO(OH) + OH⁻", "ωB97M-V": 1.25, "PBE0-D3(BJ)": 1.51, "r²SCAN-D4": 1.62, "B2GP-PLYP-D3(BJ)": 1.09, "CCSD(T)": 0.97}, {"member": "e⁻ + IrO2(OH)2 → IrO2(OH) + OH⁻", "ωB97M-V": -0.1, "PBE0-D3(BJ)": 0.14, "r²SCAN-D4": 0.32, "B2GP-PLYP-D3(BJ)": -0.38, "CCSD(T)": -0.32}], "agreement": {"margin": 0.05, "all methods": {"on_each_member's_sign": {"agree": 2, "disagree": 1}, "on_each_pair's_order": {"agree": 3, "disagree": 0}}, "PBE0-D3(BJ) against ωB97M-V": {"on_each_member's_sign": {"agree": 2, "disagree": 1}, "on_each_pair's_order": {"agree": 3, "disagree": 0}, "mean_difference": 0.217, "mean_absolute_difference_as_percent_of_the_mean_size": 18.3, "mean_absolute_difference_in_changes_between_members_as_percent_of_their_mean_size": 4.8}, "r²SCAN-D4 against ωB97M-V": {"on_each_member's_sign": {"agree": 2, "disagree": 1}, "on_each_pair's_order": {"agree": 3, "disagree": 0}, "mean_difference": 0.363, "mean_absolute_difference_as_percent_of_the_mean_size": 30.6, "mean_absolute_difference_in_changes_between_members_as_percent_of_their_mean_size": 5.2}, "B2GP-PLYP-D3(BJ) against ωB97M-V": {"on_each_member's_sign": {"agree": 3, "disagree": 0}, "on_each_pair's_order": {"agree": 3, "disagree": 0}, "mean_difference": -0.16, "mean_absolute_difference_as_percent_of_the_mean_size": 13.5, "mean_absolute_difference_in_changes_between_members_as_percent_of_their_mean_size": 10.4}, "CCSD(T) against ωB97M-V": {"on_each_member's_sign": {"agree": 3, "disagree": 0}, "on_each_pair's_order": {"agree": 3, "disagree": 0}, "mean_difference": -0.16, "mean_absolute_difference_as_percent_of_the_mean_size": 14.6, "mean_absolute_difference_in_changes_between_members_as_percent_of_their_mean_size": 13.0}}}, {"quantity": "the threshold at 0 K of dissociative ionisation, in eV", "methods_and_checks": ["A threshold is the least energy that an electron has to bring for the parts at rest, with no barrier or resonance calculated, and a negative one means that the step gives out energy. Single points in PySCF, in a triple-zeta basis with diffuse functions (quadruple zeta for CCSD(T)), on ωB97X-D3(BJ) structures, with a shared spin–orbit shift and, unless the value is vertical, zero-point energy. A member may never have been made. Each ion has the lowest form that any start reached. Other isomers weren't searched for, and may lie lower. The check that follows covers only the members that are marked as within it. On 16 measured thresholds of dissociative ionisation (of halomethanes, three hydrides and three carbonyls), ωB97M-V is off by a mean of 0.25 eV (2.1%), which passes the limit of 3% that was set beforehand, as do its trends."], "members": [{"member": "e⁻ + Ir(OH)2 → Ir(OH)⁺ + OH + 2 e⁻", "note": "The quartet of Ir(OH)2 lies too close to its doublet to be sure of its spin. In ωB97M-V, Ir(OH)2 is a mixture of spins (⟨S²⟩ is 0.94, against 0.75 for a pure doublet), and no energy is corrected for that.", "ωB97M-V": 12.62, "PBE0-D3(BJ)": 12.58, "r²SCAN-D4": 12.85, "B2GP-PLYP-D3(BJ)": 12.64, "CCSD(T)": 12.77}, {"member": "e⁻ + IrO(OH)2 → IrO(OH)⁺ + OH + 2 e⁻", "ωB97M-V": 12.62, "PBE0-D3(BJ)": 12.71, "r²SCAN-D4": 12.9, "B2GP-PLYP-D3(BJ)": 12.51, "CCSD(T)": 12.5}, {"member": "e⁻ + IrO2(OH)2 → IrO2(OH)⁺ + OH + 2 e⁻", "note": "In the reference determinant of B2GP-PLYP-D3(BJ), IrO2(OH)⁺ is a mixture of spins (⟨S²⟩ is 0.99, against 0.75 for a pure doublet), which makes B2GP-PLYP-D3(BJ) less sure.", "ωB97M-V": 11.96, "PBE0-D3(BJ)": 11.94, "r²SCAN-D4": 11.94, "B2GP-PLYP-D3(BJ)": 12.31, "CCSD(T)": 11.81}], "agreement": {"margin": 0.05, "all methods": {"on_each_member's_sign": {"agree": 3, "disagree": 0}, "on_each_pair's_order": {"agree": 2, "disagree": 1}}, "PBE0-D3(BJ) against ωB97M-V": {"on_each_member's_sign": {"agree": 3, "disagree": 0}, "on_each_pair's_order": {"agree": 2, "disagree": 0, "too_close_to_tell": 1}, "mean_difference": 0.01, "mean_absolute_difference_as_percent_of_the_mean_size": 0.4, "mean_absolute_difference_in_changes_between_members_as_percent_of_their_mean_size": 19.7}, "r²SCAN-D4 against ωB97M-V": {"on_each_member's_sign": {"agree": 3, "disagree": 0}, "on_each_pair's_order": {"agree": 2, "disagree": 0, "too_close_to_tell": 1}, "mean_difference": 0.163, "mean_absolute_difference_as_percent_of_the_mean_size": 1.4, "mean_absolute_difference_in_changes_between_members_as_percent_of_their_mean_size": 45.5}, "B2GP-PLYP-D3(BJ) against ωB97M-V": {"on_each_member's_sign": {"agree": 3, "disagree": 0}, "on_each_pair's_order": {"agree": 2, "disagree": 0, "too_close_to_tell": 1}, "mean_difference": 0.0867, "mean_absolute_difference_as_percent_of_the_mean_size": 1.3, "mean_absolute_difference_in_changes_between_members_as_percent_of_their_mean_size": 69.7}, "CCSD(T) against ωB97M-V": {"on_each_member's_sign": {"agree": 3, "disagree": 0}, "on_each_pair's_order": {"agree": 2, "disagree": 0, "too_close_to_tell": 1}, "mean_difference": -0.04, "mean_absolute_difference_as_percent_of_the_mean_size": 1.1, "mean_absolute_difference_in_changes_between_members_as_percent_of_their_mean_size": 45.5}}}, {"quantity": "the threshold at 0 K of dissociative attachment, with the electron on what remains, in eV", "methods_and_checks": ["A threshold is the least energy that an electron has to bring for the parts at rest, with no barrier or resonance calculated, and a negative one means that the step gives out energy. Single points in PySCF, in a triple-zeta basis with diffuse functions (quadruple zeta for CCSD(T)), on ωB97X-D3(BJ) structures, with a shared spin–orbit shift and, unless the value is vertical, zero-point energy. A member may never have been made. Each ion has the lowest form that any start reached. Other isomers weren't searched for, and may lie lower. Thresholds of attachment aren't checked against measurements."], "members": [{"member": "e⁻ + Ir(OH)2 → Ir(OH)⁻ + OH", "note": "The quartet of Ir(OH)2 lies too close to its doublet to be sure of its spin. In ωB97M-V, Ir(OH)2 is a mixture of spins (⟨S²⟩ is 0.94, against 0.75 for a pure doublet), and no energy is corrected for that. Its own record has more doubts.", "ωB97M-V": 2.75, "PBE0-D3(BJ)": 2.7, "r²SCAN-D4": 2.81, "B2GP-PLYP-D3(BJ)": 2.67, "CCSD(T)": 2.63}, {"member": "e⁻ + IrO(OH)2 → IrO(OH)⁻ + OH", "ωB97M-V": 0.99, "PBE0-D3(BJ)": 1.13, "r²SCAN-D4": 1.34, "B2GP-PLYP-D3(BJ)": 1.03, "CCSD(T)": 0.87}, {"member": "e⁻ + IrO2(OH)2 → IrO2(OH)⁻ + OH", "ωB97M-V": -0.76, "PBE0-D3(BJ)": -0.53, "r²SCAN-D4": -0.18, "B2GP-PLYP-D3(BJ)": -0.61, "CCSD(T)": -0.63}], "agreement": {"margin": 0.05, "all methods": {"on_each_member's_sign": {"agree": 3, "disagree": 0}, "on_each_pair's_order": {"agree": 3, "disagree": 0}}, "PBE0-D3(BJ) against ωB97M-V": {"on_each_member's_sign": {"agree": 3, "disagree": 0}, "on_each_pair's_order": {"agree": 3, "disagree": 0}, "mean_difference": 0.107, "mean_absolute_difference_as_percent_of_the_mean_size": 9.3, "mean_absolute_difference_in_changes_between_members_as_percent_of_their_mean_size": 8.0}, "r²SCAN-D4 against ωB97M-V": {"on_each_member's_sign": {"agree": 3, "disagree": 0}, "on_each_pair's_order": {"agree": 3, "disagree": 0}, "mean_difference": 0.33, "mean_absolute_difference_as_percent_of_the_mean_size": 22.0, "mean_absolute_difference_in_changes_between_members_as_percent_of_their_mean_size": 14.8}, "B2GP-PLYP-D3(BJ) against ωB97M-V": {"on_each_member's_sign": {"agree": 3, "disagree": 0}, "on_each_pair's_order": {"agree": 3, "disagree": 0}, "mean_difference": 0.0367, "mean_absolute_difference_as_percent_of_the_mean_size": 6.0, "mean_absolute_difference_in_changes_between_members_as_percent_of_their_mean_size": 6.6}, "CCSD(T) against ωB97M-V": {"on_each_member's_sign": {"agree": 3, "disagree": 0}, "on_each_pair's_order": {"agree": 3, "disagree": 0}, "mean_difference": -0.0367, "mean_absolute_difference_as_percent_of_the_mean_size": 8.2, "mean_absolute_difference_in_changes_between_members_as_percent_of_their_mean_size": 7.1}}}]}